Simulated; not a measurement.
{"formula": "AuTe2I", "space_group": "Pmma", "property": "plasma frequency and Fermi velocity", "method": {"name": "r²SCAN+rVV10", "program": "The DFT code and BoltzTraP2 26.3.1", "known_error": "In our tests on 28 metals, its plasma frequencies missed the measured ones by 13% in the median and were mostly too high, most of all in the magnets Fe and FeSn, at 1.7 and 2.6 times the measured."}, "notes": ["BoltzTraP2 interpolated the bands from 1008 irreducible k-points. The sums over the Fermi surface are at 300 K, without spin–orbit coupling. The plasma frequency is Drude's, unscreened. All electrons are taken to have one mean free path λ, which isn't calculated. Correlations that make electrons heavier are left out."], "caution": "Some of these results are doubtful; see the notes after them.", "values": {"plasma_frequency_eV": 0.96, "rms_fermi_velocity_1e5_m_per_s": 3.74, "resistivity_times_mean_free_path_1e-16_ohm_m2": 229, "lowest_plasma_frequency_eV": 0.58, "highest_plasma_frequency_eV": 1.35, "resistivity_times_mean_free_path_along_best_axis_1e-16_ohm_m2": 138, "resistivity_times_mean_free_path_along_worst_axis_1e-16_ohm_m2": 520}, "structure": {"cell": {"a": 12.763, "b": 4.075, "c": 4.764}, "sites": [["Au", "2a", 0, 0, 0], ["Te", "4j", 0.0811, 0.5, 0.3036], ["I", "2e", 0.25, 0, 0.7709]], "relaxed_in": "r²SCAN+rVV10", "starting_structure": "a measured one from the Crystallography Open Database"}, "ground_state": {"method": "r²SCAN+rVV10", "program": "dft", "energy_above_hull_meV_per_atom": 0, "magnetic_order": "none"}, "notes_on_the_results": {"notes": ["The plasma frequency is 1.35 eV along b, 0.79 along c and 0.58 along a, with a root mean square of 0.96. On their own k-mesh, these sums have 0.078 states per eV and atom at the Fermi level.", "The resistivity times λ is 138 × 10⁻¹⁶ Ω m² along b, 254 along c and 520 along a, with a harmonic mean of 229.", "In this method it has few carriers, whose number rests on a slight overlap of the bands, so these figures are only rough.", "The remaining notes are on the crystal's structure and ground state.", "Spin–orbit coupling takes the ground state's density of states at the Fermi level from 0.08 to 0.11 per eV per atom."]}, "run_times": {"this_property": ["r²SCAN+rVV10 single point with band energies, 7 runs (8 atoms, 168 k-points): from 9 s (bands at 64 k-points) to 30 s (bands at 1,008 k-points) on 16 vCPUs (AMD EPYC), summing to 1.9 min.", "BoltzTraP2, band interpolation and Boltzmann transport, 4 runs (8 atoms, 4 bands): from 3 s (64 irreducible k-points) to 6 s (1,008 irreducible k-points) on 4 vCPUs (AMD EPYC), summing to 15 s.", "Together these used 31 vCPU-minutes."]}}